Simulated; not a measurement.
{"formula": "Ta5Mo4Cr", "space_group": "P4/mmm", "property": "plasma frequency and Fermi velocity", "method": {"name": "r²SCAN", "program": "The DFT code and BoltzTraP2 26.3.1", "known_error": "In our tests on 28 metals, its plasma frequencies missed the measured ones by 13% in the median and were mostly too high, most of all in the magnets Fe and FeSn, at 1.7 and 2.6 times the measured."}, "notes": ["BoltzTraP2 interpolated the bands from 5580 irreducible k-points. The sums over the Fermi surface are at 300 K, without spin–orbit coupling. The plasma frequency is Drude's, unscreened. All electrons are taken to have one mean free path λ, which isn't calculated. Correlations that make electrons heavier are left out.", "These are the figures of the magnetic order that is given, and can change much with that order.", "The remaining notes are on the crystal's structure and ground state.", "r²SCAN puts the magnetic metals Cr, Fe and Co too low in energy beside many of their compounds, so one that has been made can seem unstable, most of all where that element is among its competing phases.", "r²SCAN can give a metal moments that are too large, or that the real one lacks, and can choose the wrong order."], "structure": {"cell": {"a": 3.196, "c": 15.971}, "sites": [["Ta", "1a", 0, 0, 0], ["Ta", "2g", 0, 0, 0.2025], ["Ta", "2g", 0, 0, 0.4041], ["Mo", "2h", 0.5, 0.5, 0.1012], ["Mo", "2h", 0.5, 0.5, 0.3039], ["Cr", "1d", 0.5, 0.5, 0.5]], "relaxed_in": "r²SCAN", "starting_structure": "a calculated one from the Alexandria database"}, "values": {"plasma_frequency_eV": 6.72, "rms_fermi_velocity_1e5_m_per_s": 6.44, "resistivity_times_mean_free_path_1e-16_ohm_m2": 7.64, "lowest_plasma_frequency_eV": 5.77, "highest_plasma_frequency_eV": 7.14, "resistivity_times_mean_free_path_along_best_axis_1e-16_ohm_m2": 6.71, "resistivity_times_mean_free_path_along_worst_axis_1e-16_ohm_m2": 10.5, "spin_polarisation_of_current_percent": 3}, "ground_state": {"method": "r²SCAN", "program": "dft", "energy_above_hull_meV_per_atom": 41, "magnetic_order": "ferromagnetic"}, "notes_on_the_results": {"notes": ["The plasma frequency is 7.14 eV in the ab plane and 5.77 along c, with a root mean square of 6.72.", "The resistivity times λ is 6.71 × 10⁻¹⁶ Ω m² in the ab plane and 10.5 along c, with a harmonic mean of 7.64.", "The mean plasma frequency is 4.82 eV for the majority spin and 4.68 eV for the minority spin, which add in squares. In these sums the two spins have 0.26 and 0.42 states per eV and atom, with root-mean-square velocities of 7.41 and 5.74 × 10⁵ m/s. With one relaxation time, the current's spin polarisation is 3%, in favour of the majority spin."]}, "run_times": {"this_property": ["r²SCAN single point with band energies, 22 runs (10 atoms, 512 k-points, spin-polarised): from 14 s (bands at 57 k-points) to 41 s (bands at 620 k-points) on 16 vCPUs (AMD EPYC), summing to 11 min.", "BoltzTraP2, band interpolation and Boltzmann transport, 5 runs (10 atoms, 27 bands): from 8 s (57 irreducible k-points) to 35 s (1,995 irreducible k-points) on 4 vCPUs (AMD EPYC), summing to 82 s.", "BoltzTraP2, band interpolation and Boltzmann transport (10 atoms, 27 bands, 5,580 irreducible k-points): 2.7 min on 32 vCPUs (Intel Xeon).", "Together these used 4.5 vCPU-hours."]}}